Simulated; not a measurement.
{"formula": "Sc2Ru3Sn", "space_group": "P-3m1", "property": "Mössbauer parameters", "of": {"nucleus": "119Sn"}, "method": {"name": "r²SCAN", "program": "dft", "known_error": "In our tests its isomer shifts missed 27 measured ones by 0.12 mm/s on average, and its splittings were typically a quarter off, and too large for tin(II)."}, "notes": ["The parameters are for atoms at rest. Velocities are for the γ ray of 23.87 keV. The splitting has the sign of eQVzz, for the excited level's tabulated quadrupole moment Q of −132 mb (Stone, IAEA, INDC(NDS)-0833, 2021).", "The isomer shift is against CaSnO₃ or SnO₂, from the density at the nucleus by a straight line that is fitted to the measured shifts of 27 sites. How well it ranks similar crystals hasn't been tested.", "Spin–orbit coupling is left out, which can move the gradients at and beside Sn. In our tests it moved some heavy elements' by next to nothing, and Bi's in Bi₂Se₃ by over half."], "values": {"sites": {"Sn": {"isomer_shift_mm_per_s": 1.27, "quadrupole_splitting_mm_per_s": 0.35, "Vzz_1e21_V_per_m2": -4.17, "asymmetry": 0, "Vzz_axis": "along c (towards a neighbouring Ru)"}}}, "structure": {"cell": {"a": 4.55, "c": 5.432}, "sites": [["Sc", "2d", "1/3", "2/3", 0.1696], ["Ru", "1a", 0, 0, 0], ["Ru", "2d", "1/3", "2/3", 0.6676], ["Sn", "1b", 0, 0, 0.5]], "relaxed_in": "r²SCAN", "starting_structure": "a guess, made by putting other elements into another crystal's structure, and relaxing or resizing it with learned potentials"}, "ground_state": {"method": "r²SCAN", "program": "dft", "energy_above_hull_meV_per_atom": 0, "magnetic_order": "none"}, "notes_on_the_results": {"notes": ["By Löwdin's projections, Sn's valence shell holds 1.24 s and 2.87 p electrons, of which the p orbital along the axis of Vzz holds 0.97 electrons, and the two across it 0.95 each on average. These counts move charge from anions to cations, so they compare only between sites with like neighbours, and to about 0.03 electron. In our tests an imbalance of under 0.2 electron followed the gradient poorly. In a few test crystals an s electron was worth about +3.6 mm/s of shift, and a p electron −0.4."]}, "run_times": {"this_property": ["r²SCAN single point with electric field gradients (6 atoms, 3,888 k-points): 11 s on 16 vCPUs (AMD EPYC).", "r²SCAN single point with electric field gradients (6 atoms, 2,304 k-points): 24 s on 4 vCPUs (AMD EPYC).", "r²SCAN single point (6 atoms, 972 k-points): 13 s on 4 vCPUs (AMD EPYC).", "Together these used 5.4 vCPU-minutes."]}}